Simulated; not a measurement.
{"formula": "Ni3Zn2P", "space_group": "R-3m", "property": "relaxed structure and formation energy", "method": {"name": "r²SCAN", "program": "dft", "known_error": "On alloys and other crystals with few anions or none in our tests, it missed measured formation enthalpies by 0.05 eV per atom and volumes by 1.5% on average. Its competing phases and elements may have used any of our builds. Put on one zero, their energies agreed within 0.13 meV per atom in nine of ten, but about one magnetic run in fifty ended in another state."}, "notes": ["A learned potential took the relaxation's first steps, and DFT finished it. No distortion of lower symmetry was looked for, except any that an order of spins or orbitals brings, so the crystal may be unstable against one.", "The hull is built from a list of measured and predicted phases of these elements, in the same method. Most of those were relaxed by a learned potential and then loosely by DFT, which in a few left the potential's cell as it was.", "In our tests the cohesive energies of 22 transition metals missed by 0.4 eV per atom on average, and a compound carries its elements' errors in proportion.", "The states at the Fermi level are averaged over about 0.1 eV.", "The formation energy is relative to ferromagnetic fcc Ni, hcp Zn and black P (measured enthalpies usually start from red P or else from white P, which lies higher).", "Our list of phases has no other structure of this formula, so none was compared."], "values": {"formation_energy_eV_per_atom": -0.327, "energy_above_hull_meV_per_atom": 45, "cohesive_energy_eV_per_atom": 3.71, "band_gap_eV": 0.0, "states_at_fermi_level_per_eV_per_atom": 0.55, "unenhanced_sommerfeld_coefficient_mJ_per_K2_per_mol_of_atoms": 1.31, "density_g_per_cm3": 7.92, "volume_Å3_per_atom": 11.8, "magnetic_order": "none", "dimensions_of_bonding": 3, "is_polar": false, "nearest_neighbours_Å": {"Ni–P": 2.21, "Zn–Zn": 2.5}, "neighbours": {"Ni": "2 P at 2.21 Å (180° apart), 4 Ni at 2.45 Å and 6 Zn (2 at 2.57 and 4 at 2.75 Å)", "Zn": "4 Zn (1 at 2.50 and 3 at 2.97 Å), 9 Ni (3 at 2.57 and 6 at 2.75 Å) and 3 P at 2.87 Å", "P": "6 Ni at 2.21 Å and 6 Zn at 2.87 Å"}, "lowest_mixture_of_other_formulas": [{"formula": "Ni2P", "space_group": "Fm-3m", "share_of_atoms": 0.5, "formation_energy_eV_per_atom": -0.524, "structure_is_from": "Alexandria"}, {"formula": "Ni16Zn53", "space_group": "Cmce", "share_of_atoms": 0.311, "formation_energy_eV_per_atom": -0.201, "structure_is_from": "the Materials Project"}, {"formula": "NiZn", "space_group": "P4/mmm", "share_of_atoms": 0.189, "formation_energy_eV_per_atom": -0.254, "structure_is_from": "the Materials Project"}], "energy_above_that_mixture_meV_per_atom": 45}, "structure": {"cell": {"a": 4.91, "c": 10.178}, "sites": [["Ni", "9d", 0.5, 0, 0.5], ["Zn", "6c", 0, 0, 0.3773], ["P", "3a", 0, 0, 0]], "relaxed_in": "r²SCAN", "before_relaxation": {"source": "a calculated one from the Alexandria database", "space_group": "R-3m", "cell": {"a": 4.965, "c": 10.31}, "sites": [["Ni", "9d", 0.5, 0, 0.5], ["Zn", "6c", 0, 0, 0.3775], ["P", "3a", 0, 0, 0]]}}, "notes_on_the_results": {"notes": ["Through its 3 P, Zn shares edges with 3 Zn, and corners with 9 Zn (Zn–P–Zn 118 to 180°). That count leaves out Ni.", "The Ni₂P in the mixture lies 33 meV per atom below a measured form, which is in space group P-62m (COD 1537576).", "The relaxed crystal is itself among the listed phases, one built by analogy with a form of Mg₂Ni₃P.", "No lower state came from starting with parallel or opposed spins."]}, "run_times": {"relaxation_and_ground_state": ["The learned potential PET-OMat, first guess at the structure, which DFT may not use (6 atoms): 8 s on 4 vCPUs (AMD EPYC).", "r²SCAN single point, 9 runs: from 6 s (6 atoms, 484 k-points, light settings) to 21 s (6 atoms, 484 k-points, spin-polarised, light settings) on 4 vCPUs (AMD EPYC), summing to 99 s.", "r²SCAN single point, 3 runs (12 atoms, spin-polarised, light settings): from 9 s (242 k-points) to 15 s (256 k-points) on 16 vCPUs (AMD EPYC), summing to 37 s.", "r²SCAN relaxation (6 atoms, 676 k-points, 6 steps): 15 s on 4 vCPUs (AMD EPYC).", "r²SCAN single point with band energies (6 atoms, 676 k-points, bands at 360 k-points): 21 s on 4 vCPUs (AMD EPYC).", "Together these used 19 vCPU-minutes."]}}